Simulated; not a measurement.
{"formula": "CdSnAs2", "space_group": "I-42d", "property": "doping limits", "method": {"name": "r²SCAN+rVV10 supercells of the charged native defects, at one k-point, corrected for their size, and set against HSE06's band edges, with the energies of some that come near setting a limit from a larger supercell of 96 atoms", "program": "VASP 6.6.1, with our DFT code for the band edges and the permittivity, and pydefect 0.10.1 for the correction", "known_error": "Where two crystals' limits differed by 0.75 eV or more, the one with the lower value had reached the higher measured carrier density in 26 of 26 p-type pairs, mostly against three oxides, and 36 of 47 n-type ones, and in wide gaps the limits can be too hopeful by 0.7 eV or more."}, "notes": ["A limit is the Fermi level at which the first of these native defects costs nothing, and says nothing of whether a dopant dissolves or is shallow.", "The values leave out spin–orbit coupling."], "caution": "The crystal's structure or ground state is in some doubt; see the notes after the results.", "values": {"host_band_gap_eV": 0.27, "p_type_limit_above_valence_band_eV": -0.11, "n_type_limit_below_conduction_band_eV": -0.8, "growth_for_these_limits": "the best for each doping"}, "structure": {"cell": {"a": 6.116, "c": 11.964}, "sites": [["Cd", "4a", 0, 0, 0], ["Sn", "4b", 0, 0, 0.5], ["As", "8d", 0.2541, 0.25, 0.125]], "relaxed_in": "r²SCAN+rVV10", "starting_structure": "a calculated one from the Materials Project"}, "ground_state": {"method": "r²SCAN+rVV10", "program": "our DFT code", "energy_above_hull_meV_per_atom": 0, "magnetic_order": "none"}, "notes_on_the_results": {"notes": ["The limits are from vacancies of Cd, Sn and As; interstitial Cd, Sn and As; the antisites As on Cd, As on Sn, Cd on As, Sn on Cd, Cd on Sn and Sn on As. Net charges are in brackets, with any spin. With its electrons paired, each is taken at its usual charges, or, if it has none, at growing charges of both signs, up to one that is too great for it, and beyond 4 only as far as its ions' full charges lead. Unpaired electrons are tried where one of those states has a level for them. A listed state needn't be the defect's stable one anywhere in the gap, and at a high charge may include carriers that the host traps beside it. The supercell has 48 atoms, and its images lie 11.4 Å apart. There, at one mean-value k-point, away from Γ, VASP relaxed 80 defect structures with PBEsol, and then, with r²SCAN+rVV10, each defect's best at each charge that it held. A relaxation stops, often at its first step in the second functional, once it is predicted to gain under 4 meV more in the first or 8 meV in the second, and that gain is counted. One that runs out of steps may have up to 50 meV left. The size correction (after Kumagai and Oba) uses a static permittivity of 15.5 to 17.0 by axis, from our DFT code's perturbation theory with r²SCAN. That functional gives this crystal next to no gap, so the permittivity is a rough one, from a coarse k-mesh that avoids the points of high symmetry.", "Aligned by the mean electrostatic potential, HSE06's valence-band top lies 0.14 eV below r²SCAN+rVV10's, and its conduction-band bottom 0.11 eV above r²SCAN+rVV10's, whose gap is 0.02 eV with the supercell's settings. Since its bands meet or nearly do, r²SCAN+rVV10's edges needn't be the same states as HSE06's, so whatever rests on them is rough. The chemical potentials are bounded by the crystal's competing phases, calculated in our DFT code with r²SCAN+rVV10 at 0 K. Any lower form of its own formula is ignored.", "With r²SCAN+rVV10, VASP also relaxed the defects that come within 0.2 eV of setting a limit in a larger supercell, of 96 atoms whose images lie 14.3 Å apart, and corrected them likewise. That changed their energies by −0.01 eV for Sn on Cd (2+), −0.01 eV for the Cd vacancy (2−) and −0.03 eV for Cd on Sn (2−). The results include those changes, while the structures and the other defects' energies are the first cell's. The first cell alone gave a p-type limit of −0.11 eV and an n-type limit of −0.81 eV. In our tests, doubling the cell once more moved such defects' pinning levels by 0.03 eV on average, either way, and by 0.16 at most.", "p-type limit: −0.11 eV, counted from the valence-band top into the gap, and so inside the band. Only with the Fermi level there would Sn on Cd (2+) cost nothing. By HSE06's edges that is too near the edge to tell whether p-type doping is hindered. This is in the growth that favours p-type doping most, with chemical potentials, counted from the elements at 0 K, of −0.17 eV for Cd, −0.31 eV for Sn and −0.12 eV for As, in equilibrium with solid Cd₃As₂ from the Materials Project and solid CdAs from the Materials Project.", "In that growth, with the Fermi level at the valence-band top, the formation energies, in the order in which the donors would pin it, are 0.22 eV for Sn on Cd (2+), 0.92 eV for interstitial Cd (2+), 0.63 eV for As on Sn (+), 2.08 eV for As on Cd (3+), 2.12 eV for Cd on As (3+), 1.61 eV for As on Cd (2+, spin 1/2), 1.63 eV for Cd on As (2+, spin 1/2), 2.53 eV for interstitial As (3+), 3.43 eV for interstitial Sn (4+), 1.99 eV for interstitial Sn (2+), 1.03 eV for Sn on Cd (+, spin 1/2), 2.10 eV for interstitial As (2+, spin 1/2), 1.35 eV for Cd on As (+), 1.45 eV for As on Cd (+), 1.68 eV for the As vacancy (+), 1.96 eV for interstitial As (+) and 2.75 eV for interstitial Sn (+, spin 1/2). Where a defect costs more at a greater charge, by these energies it never takes that charge with the Fermi level in the gap. Sn on Cd (2+) has 4 As at 2.67 Å, where Cd had 4 As at 2.64 Å.", "n-type limit: −0.80 eV, counted from the conduction-band bottom into the gap, and so inside the band. Only with the Fermi level there would the Cd vacancy (2−) and Cd on Sn (2−) cost nothing. This is in the growth that favours n-type doping most, with chemical potentials, counted from the elements at 0 K, of −0.45 eV for Cd, −0.08 eV for Sn and −0.10 eV for As, in equilibrium with solid Sn₄As₃ from the Materials Project.", "In that growth, with the Fermi level at the conduction-band bottom, the formation energies, in the order in which the acceptors would pin it, are 1.60 eV for the Cd vacancy (2−), 1.60 eV for Cd on Sn (2−), 4.58 eV for the Sn vacancy (4−), 4.98 eV for the As vacancy (4−, spin 1/2), 3.88 eV for the As vacancy (3−), 4.06 eV for the Sn vacancy (3−, spin 1/2), 2.78 eV for the As vacancy (2−, spin 1/2), 1.45 eV for Sn on As (−), 1.62 eV for Cd on Sn (−, spin 1/2), 5.01 eV for Cd on As (3−), 5.08 eV for interstitial As (3−), 1.84 eV for the As vacancy (−), 3.99 eV for Cd on As (2−, spin 1/2), 4.23 eV for interstitial As (2−, spin 1/2), 2.72 eV for Cd on As (−) and 2.96 eV for interstitial As (−). Where a defect costs more at a greater charge, by these energies it never takes that charge with the Fermi level in the gap. Around the Cd vacancy (2−), its 4 nearest As (at first 2.64 Å away) move about 0.4 Å inwards.", "The As vacancy (3+), the As vacancy (2+), interstitial Sn (3+), Cd on As (5+) and Cd on As (4+) are left out, since each doesn't hold that charge here, and takes electrons from the valence band or from distant atoms. Whether a defect holds a charge was tested only in PBEsol or r²SCAN, so a state that is left out might be held with the Fermi level between r²SCAN's band edge and HSE06's. The p-type limit lies beyond r²SCAN's own band edge, so such a state could pin the Fermi level sooner. A hole or an electron in a wide orbital that is made of a band's own states is taken to move with that band's edge from r²SCAN to HSE06. The formation energies above include that change, which is 0.27 eV for the As vacancy (+), 0.27 eV for interstitial Sn (4+), 0.11 eV for interstitial Sn (+, spin 1/2), 0.27 eV for As on Cd (3+), 0.14 eV for As on Cd (2+, spin 1/2), 0.27 eV for Cd on As (3+), 0.14 eV for Cd on As (2+, spin 1/2), 0.11 eV for Sn on Cd (+, spin 1/2), 0.23 eV for the As vacancy (3−), 0.11 eV for the As vacancy (2−, spin 1/2), 0.11 eV for the As vacancy (4−, spin 1/2), 0.14 eV for the Sn vacancy (3−, spin 1/2), 0.23 eV for Cd on As (3−), 0.23 eV for Cd on As (2−, spin 1/2) and 0.14 eV for Cd on Sn (−, spin 1/2). Far inside a band, a charge state that wasn't calculated can form first. So may one that the defect doesn't hold at the band's edge. Such a limit can therefore be too hopeful, by up to about 1 eV.", "The remaining notes are on the crystal's structure and ground state.", "The ground state's bands, in r²SCAN+rVV10, touch or overlap only slightly, and that functional can close a real gap."]}, "run_times": {"this_property": ["Our DFT code, r²SCAN single point, 2 runs (8 atoms): 5 s (75 k-points) and 12 s (432 k-points) on 4 vCPUs (AMD EPYC).", "Our DFT code, r²SCAN single point with band energies, 2 runs (8 atoms, 200 k-points): 11 s (bands at 112 k-points) and 23 s (bands at 301 k-points) on 16 vCPUs (Intel Xeon).", "Our DFT code, r²SCAN single point with band energies, 3 runs (8 atoms): from 7 s (75 k-points, bands at 4 k-points) to 15 s (200 k-points, bands at 15 k-points) on 4 vCPUs (AMD EPYC), summing to 31 s.", "Our DFT code, HSE06 single point (8 atoms, 75 k-points): 20 s on 16 vCPUs (AMD EPYC).", "Our DFT code, HSE06 single point with band energies, 3 runs (8 atoms, 75 k-points, bands at 3 k-points): 41 to 86 s each on 16 vCPUs, summing to 3.5 min.", "Our DFT code, r²SCAN DFPT permittivity and Born charges with their ground state (8 atoms, 32 k-points): 4.8 min on 4 vCPUs (AMD EPYC).", "Our DFT code, r²SCAN DFPT Γ-point phonons with their ground state (8 atoms, 32 k-points): 13 min on 4 vCPUs (AMD EPYC).", "pydefect, finite-size charge corrections, 118 runs: 1 to 4 s each on 4 vCPUs, summing to 4.0 min.", "Its runs, timed or not, include those on the perfect crystal, and any on an element, but not those behind its hull of competing phases."]}}